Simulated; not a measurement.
{"formula": "C9H8N2O6", "space_group": "P-1", "property": "band gap under pressure", "method": {"name": "r²SCAN+rVV10, from cells of slightly less and more volume with the shape and atoms relaxed, at 0 K", "program": "dft", "known_error": "In our tests of r²SCAN on nine mostly stiff crystals without moments, the gap's dE/d ln V was on average 1.0 eV from the measured one and its dE/dP 7 meV per GPa, though a soft crystal's error per GPa can be many times that."}, "notes": ["Its molecules, chains or layers are only weakly bound to one another, so the modulus, and any slope per GPa, is rough.", "The remaining notes are on the crystal's structure and ground state.", "In a crystal of molecules, the gap in r²SCAN+rVV10 was typically 35 to 45% narrower than by G₀W₀ in our tests."], "values": {"gap_slope_with_pressure_meV_per_GPa": -87.2, "gap_slope_with_log_volume_eV": 1.17, "least_direct_gap_slope_with_log_volume_eV": 1.02, "hydrostatic_bulk_modulus_GPa": 13.4}, "structure": {"cell": {"a": 7.06, "b": 7.401, "c": 10.313, "alpha": 106.83, "beta": 99.74, "gamma": 109.37}, "sites": [["C", "2i", 0.038, 0.0103, 0.2166], ["C", "2i", 0.0571, 0.8335, 0.2298], ["C", "2i", 0.0516, 0.2716, 0.6964], ["C", "2i", 0.11, 0.9291, 0.7276], ["C", "2i", 0.1941, 0.2063, 0.6404], ["C", "2i", 0.2246, 0.0368, 0.6568], ["C", "2i", 0.3205, 0.3277, 0.5707], ["C", "2i", 0.3471, 0.1683, 0.1444], ["C", "2i", 0.4263, 0.298, 0.0621], ["H", "2i", 0.0321, 0.4075, 0.6886], ["H", "2i", 0.0738, 0.2113, 0.1139], ["H", "2i", 0.2825, 0.7856, 0.7536], ["H", "2i", 0.3182, 0.361, 0.0256], ["H", "2i", 0.3386, 0.9891, 0.6154], ["H", "2i", 0.4233, 0.5761, 0.872], ["H", "2i", 0.4578, 0.2037, 0.9721], ["H", "2i", 0.4681, 0.6512, 0.5235], ["O", "2i", 0.1353, 0.7676, 0.7494], ["O", "2i", 0.1368, 0.716, 0.023], ["O", "2i", 0.2631, 0.6485, 0.201], ["O", "2i", 0.3144, 0.493, 0.5722], ["O", "2i", 0.4387, 0.2479, 0.511], ["O", "2i", 0.455, 0.0975, 0.2037], ["N", "2i", 0.1465, 0.1292, 0.1491], ["N", "2i", 0.1644, 0.7289, 0.147]], "relaxed_in": "r²SCAN+rVV10", "starting_structure": "a measured one from the Crystallography Open Database"}, "ground_state": {"method": "r²SCAN+rVV10", "program": "dft", "energy_above_hull_meV_per_atom": 308, "band_gap_eV": 2.11, "magnetic_order": "none"}, "notes_on_the_results": {"notes": ["With 2% less and more volume (steps of 0.02 in ln V), and the shape and atoms relaxed, the pressure changes by +0.29 and −0.24 GPa, which is a bulk modulus of 13.4 GPa. Each 1% of volume changes a by 0.04%, b by 0.27% and c by 0.48%, and the angles too.", "The r²SCAN+rVV10 gap changes by −24 meV when squeezed and by +23 meV when stretched, so dE/d ln V is 1.17 eV and dE/dP is −87.2 meV per GPa.", "The least direct gap changes by −21 meV when squeezed and by +20 meV when stretched, so its dE/d ln V is 1.02 eV and its dE/dP is −75.7 meV per GPa.", "The remaining notes are on the crystal's structure and ground state.", "Its volume ends 7% smaller than in the measured structure from which it began. The calculation leaves out thermal and zero-point expansion."]}, "run_times": {"this_property": ["r²SCAN+rVV10 relaxation in a fixed cell, 11 runs (50 atoms, 100 k-points): from 32 s (6 steps) to 3.6 min (12 steps) on 16 vCPUs, summing to 20 min.", "r²SCAN+rVV10 single point with band energies, 3 runs (50 atoms, 24 k-points, bands at 55 k-points): 16 to 28 s each on 16 vCPUs (Intel Xeon), summing to 67 s.", "Together these used 5.7 vCPU-hours."]}}